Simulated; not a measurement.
{"formula": "V4Cr3Pt", "space_group": "P4/mmm", "property": "plasma frequency and Fermi velocity", "method": {"name": "r²SCAN", "program": "The DFT code and BoltzTraP2 26.3.1", "known_error": "In our tests on 28 metals, its plasma frequencies missed the measured ones by 13% in the median and were mostly too high, most of all in the magnets Fe and FeSn, at 1.7 and 2.6 times the measured."}, "notes": ["BoltzTraP2 interpolated the bands from 16820 irreducible k-points. The sums over the Fermi surface are at 300 K, without spin–orbit coupling. The plasma frequency is Drude's, unscreened. All electrons are taken to have one mean free path λ, which isn't calculated. Correlations that make electrons heavier are left out.", "These are the figures of the magnetic order that is given, and can change much with that order.", "The remaining notes are on the crystal's structure and ground state.", "r²SCAN puts the magnetic metals Cr, Fe and Co too low in energy beside many of their compounds, so one that has been made can seem unstable, most of all where that element is among its competing phases.", "r²SCAN can give a metal moments that are too large, or that the real one lacks, and can choose the wrong order."], "values": {"plasma_frequency_eV": 3.17, "rms_fermi_velocity_1e5_m_per_s": 2.84, "resistivity_times_mean_free_path_1e-16_ohm_m2": 16.5, "lowest_plasma_frequency_eV": 3.12, "highest_plasma_frequency_eV": 3.28, "resistivity_times_mean_free_path_along_best_axis_1e-16_ohm_m2": 15.6, "resistivity_times_mean_free_path_along_worst_axis_1e-16_ohm_m2": 17.0, "spin_polarisation_of_current_percent": 36}, "structure": {"cell": {"a": 4.21, "c": 5.973}, "sites": [["V", "4i", 0, 0.5, 0.239], ["Cr", "1a", 0, 0, 0], ["Cr", "1b", 0, 0, 0.5], ["Cr", "1c", 0.5, 0.5, 0], ["Pt", "1d", 0.5, 0.5, 0.5]], "relaxed_in": "r²SCAN", "starting_structure": "a calculated one from the Alexandria database"}, "ground_state": {"method": "r²SCAN", "program": "dft", "energy_above_hull_meV_per_atom": 85, "magnetic_order": "ferrimagnetic"}, "notes_on_the_results": {"notes": ["The plasma frequency is 3.12 eV in the ab plane and 3.28 along c, with a root mean square of 3.17.", "The resistivity times λ is 17.0 × 10⁻¹⁶ Ω m² in the ab plane and 15.6 along c, with a harmonic mean of 16.5.", "The mean plasma frequency is 2.62 eV for the majority spin and 1.79 eV for the minority spin, which add in squares. In these sums the two spins have 0.57 and 0.07 states per eV and atom, with root-mean-square velocities of 2.48 and 4.98 × 10⁵ m/s. With one relaxation time, the current's spin polarisation is 36%, in favour of the majority spin."]}, "run_times": {"this_property": ["r²SCAN single point with band energies, 52 runs (8 atoms, 810 k-points, spin-polarised): from 11 s (bands at 75 k-points) to 27 s (bands at 701 k-points) on 16 vCPUs (AMD EPYC), summing to 17 min.", "BoltzTraP2, band interpolation and Boltzmann transport, 5 runs (8 atoms, 17 bands): from 9 s (75 irreducible k-points) to 1.7 min (2,992 irreducible k-points) on 4 vCPUs (AMD EPYC), summing to 2.5 min.", "BoltzTraP2, band interpolation and Boltzmann transport, 2 runs (8 atoms, 17 bands): 5.6 min (8,192 irreducible k-points) and 28 min (16,820 irreducible k-points) on 32 vCPUs.", "Together these used 22 vCPU-hours."]}}